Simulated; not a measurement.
{"formula": "BaTiV2O8", "space_group": "P-3m1", "property": "Seebeck coefficient against doping and temperature", "of": {"carriers": "holes"}, "method": {"name": "Boltzmann equation at a constant relaxation time, on r²SCAN's bands with spin–orbit coupling", "program": "The DFT code and BoltzTraP2 26.3.1", "known_error": "In our only tests with gaps over 1 eV in r²SCAN, on three oxides and TiCoSb, whose gaps reach 2.2 eV, it fell short of all 14 measured coefficients, typically by a third."}, "notes": ["BoltzTraP2 interpolated the bands from 70 k-points that symmetry leaves distinct, and misses further points near the edges by about 1 meV.", "Each mass is that of one parabolic band with as many holes and the same conductivity or Seebeck coefficient.", "While one sign of carrier conducts, the coefficient depends on how the relaxation time changes with energy, and not on its length. The second set of values has scattering in proportion to the density of states, which in doped crystals missed measurements by more, nearly always falling short, and sometimes had the wrong sign.", "Doping only moves the Fermi level in the static crystal's bands, which is crude at 10²¹ per cm³. Phonon drag and polarons are left out, and whether the crystal can be so doped or so heated isn't calculated.", "The remaining notes are on the crystal's structure and ground state.", "In our tests on thirteen oxides of pentavalent V, the gap in r²SCAN was from 13% narrower than the measured one to 30% wider, and more often wider."], "caution": "Some of these results are doubtful; see the notes after them.", "values": {"net_doping_per_cm3": [1e+18, 1e+19, 1e+20, 1e+21], "seebeck_coefficient_microvolt_per_K": {"300 K": [634, 436, 238, 62], "600 K": [707, 508, 311, 133], "900 K": [768, 570, 372, 190]}, "seebeck_coefficient_with_scattering_by_density_of_states_microvolt_per_K": {"300 K": [624, 426, 229, 32], "600 K": [672, 474, 275, 71], "900 K": [708, 510, 312, 114]}, "seebeck_coefficient_by_axis_microvolt_per_K": {"a": {"300 K": [634, 435, 237, 58], "600 K": [700, 502, 305, 122], "900 K": [757, 559, 361, 177]}, "c": {"300 K": [892, 703, 543, 404], "600 K": [989, 791, 586, 331], "900 K": [935, 736, 535, 315]}}, "conductivity_over_relaxation_time_1e18_per_ohm_m_s": {"300 K": [0.013, 0.13, 1.3, 12], "600 K": [0.011, 0.11, 1.1, 9.8], "900 K": [0.0092, 0.092, 0.91, 8.1]}, "conductivity_over_relaxation_time_by_axis_1e18_per_ohm_m_s": {"a": {"300 K": [0.019, 0.19, 1.9, 17], "600 K": [0.017, 0.17, 1.6, 14], "900 K": [0.013, 0.13, 1.3, 11]}, "c": {"300 K": [5.1e-05, 0.00051, 0.0055, 0.38], "600 K": [0.00073, 0.0074, 0.08, 1.6], "900 K": [0.0017, 0.017, 0.17, 2.2]}}, "fermi_level_below_the_valence_band_top_eV": {"300 K": [-0.14, -0.08, -0.01, 0.11], "600 K": [-0.32, -0.2, -0.08, 0.08], "900 K": [-0.53, -0.35, -0.17, 0.04]}, "conductivity_mass_in_electron_masses": {"300 K": [2.2, 2.2, 2.2, 2.4], "600 K": [2.5, 2.5, 2.5, 2.9], "900 K": [3.1, 3.1, 3.1, 3.5]}, "seebeck_mass_in_electron_masses": {"300 K": [3.0, 3.0, 2.8, 2.1], "600 K": [2.6, 2.6, 2.6, 2.6], "900 K": [2.8, 2.8, 2.8, 2.9]}, "highest_power_factor_over_relaxation_time_1e10_W_per_m_K2_s": {"300 K": 8.1, "600 K": 18, "900 K": 29}, "doping_at_that_power_factor_per_cm3": {"300 K": 2e+20, "600 K": 7e+20, "900 K": 1e+21}, "seebeck_coefficient_at_that_power_factor_microvolt_per_K": {"300 K": 170, "600 K": 153, "900 K": 190}, "gap_of_these_bands_eV": 2.66}, "structure": {"cell": {"a": 5.505, "c": 7.115}, "sites": [["Ba", "1a", 0, 0, 0], ["Ti", "1b", 0, 0, 0.5], ["V", "2d", "1/3", "2/3", 0.2603], ["O", "2d", "1/3", "2/3", 0.029], ["O", "6i", 0.1607, 0.8393, 0.3331]], "relaxed_in": "r²SCAN", "starting_structure": "a calculated one, made by putting other elements into a structure from the Materials Project or the Crystallography Open Database and relaxing it with the learned potential PET-OMat"}, "ground_state": {"method": "r²SCAN", "program": "dft", "energy_above_hull_meV_per_atom": 0, "magnetic_order": "none"}, "notes_on_the_results": {"notes": ["The bands have a gap of 2.66 eV, against a gap of 2.67 eV without spin–orbit coupling.", "Within 0.3 eV of their top, the valence bands have maxima at Γ (one valley) and at a point near k = (0, 0.18, 0.25) (6 valleys, 0.28 eV lower). Here k is in the reciprocal axes of the conventional cell. Valleys with a barrier of under 15 meV between them count as one.", "The values without an axis are for grains of all orientations side by side. It can conduct under 5% as well along c as it does at best, so the coefficient there is of little use.", "The highest power factor is sought among the dopings of 10¹⁷ to 10²¹ per cm³ that give the coefficient the carriers' own sign, and leave the Fermi level within 0.5 eV of the gap. At 900 K it is still rising at one of those limits."]}, "run_times": {"this_property": ["r²SCAN+SOC single point with band energies, 2 runs (12 atoms, 4×4×4 k-mesh): 24 s (bands at 38 k-points) and 27 s (bands at 52 k-points) on 16 vCPUs (Intel Xeon).", "BoltzTraP2, band interpolation and Boltzmann transport (12 atoms, 9 bands, 70 irreducible k-points): 4 s on 4 vCPUs (AMD EPYC).", "BoltzTraP2, band interpolation and search for valleys (12 atoms, 9 bands, 70 irreducible k-points): 2 s on 4 vCPUs (AMD EPYC).", "Together these used 14 vCPU-minutes."]}}